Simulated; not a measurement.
{"material": "GaN with In on 33.3% of the cation sites, as a (0001) film at -2% biaxial strain", "series": ["GaN with 16 X on cation sites, in a cell of 48 formula units, as a film at -2% strain: the element X changes", "GaN with n In on cation sites, in a cell of 48 formula units, as a film at -2% strain: the number n changes", "GaN with 16 In on cation sites, in a cell of 48 formula units, as a film: the strain changes"], "method": "Plane-wave PAW DFT in our DFT code, with static nuclei, in a neutral periodic cell of 48 formula units, Ga32In16N48. Structures were searched with the learned potential PET-MAD, which also proposed the steps, and relaxed on r²SCAN+rVV10's forces at the k-point (¼, ¼, ¼). Values in r²SCAN, PBEsol and LDA are each relaxed again in that functional, on its own lattice, and HSE06's are single points on the r²SCAN+rVV10 structures. Energies, gaps and charges are taken on four k-points that include Γ, after a search for lower electronic states, which also tries spin in the main method, and in the others if the gap is narrow. A gap is between the last filled and the first empty level there, a defect's included. The smooth cutoff is centred at 570 eV, or 510 eV in HSE06. The film is a bulk cell with no surfaces, whose plane is held at this strain from the same composition's stress-free wurtzite phase (positive is tensile). Its height is free. The cations are in one fixed quasi-random arrangement. Coordinations are Hoppe's effective ones, with their weighted bond lengths. The dopants' and vacancies' sites aren't searched again in the reversed state, so it can differ in energy. Uniform reversal is a climbing elastic band on which the columns of atoms along c are held in step. The atoms are otherwise free. A barrier is its top over the starting state. That top wasn't tested for a second unstable direction, so a lower way may lie beside it. The polarisation is half the charge that a reversal moves along c, by Berry phases. Those phases, and the images' and the reversed state's energies, are at (¼, ¼, ¼). The steepest slope is the field along c at which the band's own path would run downhill throughout. Nothing is relaxed in a field, so it only estimates the intrinsic coercive field. Real films switch by nuclei and moving walls, at lower fields. The free path holds no atoms, and its barrier depends on the cell's size. It was searched with PET-MAD, on which its way between the saddles rests. The other methods have only the saddle that is highest in the main one.", "known_errors": ["The checks against measurements give mean differences, for r²SCAN+rVV10 unless another method is named. Our marks were set beforehand. A value's is in brackets, and changes between compositions or stresses have to be within 50% of their size, with 80% going the right way.", "The polarisation, against the remanent one of AlScN, AlBN, AlYN, AlGdN, GaScN and ZnMgO films: 7% off on 15 values (mark 10%); the changes are 37% off; 6 of 6 go the right way. This met our marks.", "The steepest slope of a uniform reversal's energy against its polarisation, in stress-free cells, against alloy films' coercive fields: 4.0 times as large on 9 values (mark 50%). This missed our marks. In clamped AlScN it's 6 times. Films switch by nuclei and moving walls.", "That slope's relative changes, against those of coercive fields: the changes are 39% off; 12 of 14 go the right way. This met our marks.", "Barriers have no measured values. Other dopants weren't checked, nor the effects of vacancies.", "VASP's r²SCAN+rVV10 differs by 1% on 6 barriers (of 228 meV per formula unit on average).", "In undoped crystals, on 24 barriers (of 409 meV per formula unit on average), the differences from the RPA are 3% for r²SCAN+rVV10, 4% for r²SCAN, 8% for PBEsol, 4% for LDA and 2% for HSE06.", "The free path is searched twice, the second time harder, and the lower sound one is kept. ", "Our DFT code warns that the Berry phases' mesh is coarse, but 2×2×4 k-points changed 7 polarisations by 0.2% at most.", "Another quasi-random arrangement of the dopants changed 12 uniform barriers by 4% on average, and 19 meV per formula unit at most."], "starting_state": {"r²SCAN+rVV10": {"a_A": 3.229, "c_A": 5.414, "c_over_a": 1.677, "mean_u": 0.3714, "least_and_most_buckling_of_a_column_A": [0.57, 0.79], "volume_per_cation_site_A3": 24.45, "by_element": {"Ga": {"coordination": 4.0, "bond_A": 1.942, "bader_charge_e": 1.66}, "In": {"coordination": 4.0, "bond_A": 2.112, "bader_charge_e": 1.56}, "N": {"coordination": 3.8, "bond_A": 1.981, "bader_charge_e": -1.63}}, "mean_stress_in_the_plane_GPa": -7.9}, "gap_eV": {"r²SCAN+rVV10": 1.31, "HSE06": 2.14}}, "uniform_reversal": {"by the layered hexagonal structure": {"motion": "Each buckled layer flattens, and buckles the other way.", "barrier_meV_per_formula_unit": {"r²SCAN+rVV10": 610.9, "r²SCAN": 586.9, "PBEsol": 578.4, "LDA": 613.7, "HSE06": 596.4}, "polarisation_uC_per_cm2": {"r²SCAN+rVV10": 132.6, "r²SCAN": 131.7, "PBEsol": 132.4, "LDA": 135.3}, "steepest_slope_as_a_field_there_and_back_MV_per_cm": {"r²SCAN+rVV10": [49.4, 50.2], "r²SCAN": [49.1, 49.7], "PBEsol": [47.6, 48.2], "LDA": [51.9, 52.5]}, "reversed_state's_energy_meV_per_formula_unit": {"r²SCAN+rVV10": 0.2, "r²SCAN": 0.2, "PBEsol": 0.1, "LDA": 0.1}, "r²SCAN+rVV10": {"anions'_mean_travel_against_the_cations_A": 1.393, "effective_charge_of_an_anion_over_that_travel_e": -2.91, "images": {"charge_switched_uC_per_cm2": [0.0, 1.3, 11.0, 33.1, 63.0, 96.3, 135.2, 168.6, 202.4, 232.4, 254.1, 263.8, 265.3], "energy_meV_per_formula_unit": [0.0, 11.4, 78.1, 242.4, 444.4, 581.0, 612.2, 584.7, 449.4, 246.8, 83.7, 13.8, 0.2], "largest_force_left_eV_per_A": 0.06}}, "top": {"r²SCAN+rVV10": {"a_A": 3.229, "c_A": 5.764, "c_over_a": 1.785, "mean_u": 0.5026, "least_and_most_buckling_of_a_column_A": [-0.02, -0.01], "volume_per_cation_site_A3": 26.03, "by_element": {"Ga": {"coordination": 3.1, "bond_A": 1.848, "bader_charge_e": 1.63}, "In": {"coordination": 3.6, "bond_A": 2.078, "bader_charge_e": 1.62}, "N": {"coordination": 3.0, "bond_A": 1.893, "bader_charge_e": -1.62}}, "mean_stress_in_the_plane_GPa": -16.1}, "gap_eV": {"r²SCAN+rVV10": 1.39, "HSE06": 2.22}}}}, "lowest_free_path_found": {"search": "PET-MAD relaxed 10 paths, towards 1 reversed state. The one that was kept, by its r²SCAN+rVV10 top, began as the route by the layered hexagonal structure, taken by single columns. It has 21 high summits in PET-MAD, of which r²SCAN+rVV10 refined 1.", "barrier_meV_per_formula_unit": {"r²SCAN+rVV10": 120.2, "r²SCAN": 110.2, "PBEsol": 111.2, "LDA": 120.7, "HSE06": 106.2}, "r²SCAN+rVV10": {"barrier_eV_per_cell": 5.77, "barrier_over_the_lowest_uniform_one": 0.2, "columns_at_the_top": {"under a fifth of the way": 14, "on their way": 1, "over four fifths of the way": 9}}, "top": {"r²SCAN+rVV10": {"a_A": 3.229, "c_A": 5.593, "c_over_a": 1.732, "mean_u": 0.4704, "least_and_most_buckling_of_a_column_A": [-0.83, 0.86], "volume_per_cation_site_A3": 25.26, "by_element": {"Ga": {"coordination": 3.9, "bond_A": 1.932, "bader_charge_e": 1.67}, "In": {"coordination": 4.0, "bond_A": 2.114, "bader_charge_e": 1.57}, "N": {"coordination": 3.7, "bond_A": 1.973, "bader_charge_e": -1.64}}, "mean_stress_in_the_plane_GPa": -8.5}, "gap_eV": {"r²SCAN+rVV10": 1.34, "HSE06": 2.17}}}, "changes": {"from": "GaN with In on 33.3% of the cation sites, as a (0001) film at 0% biaxial strain", "the barrier to uniform reversal by the layered hexagonal structure, in meV per formula unit": {"r²SCAN+rVV10": 91.0, "r²SCAN": 77.6, "PBEsol": 80.5, "LDA": 89.3, "HSE06": 76.4, "methods_agree_on_the_sign": "yes"}, "the barrier on the lowest free path found, in meV per formula unit": {"r²SCAN+rVV10": 10.6, "r²SCAN": 7.3, "PBEsol": 8.7, "LDA": 10.6, "HSE06": 5.0, "methods_agree_on_the_sign": "yes"}, "the polarisation that reverses by the layered hexagonal structure, in μC/cm²": {"r²SCAN+rVV10": 8.6, "r²SCAN": 8.4, "PBEsol": 8.5, "LDA": 8.8, "methods_agree_on_the_sign": "yes"}}, "r²SCAN+rVV10_structure_at_the_top_by_the_layered_hexagonal_structure": {"cell_A": [[9.688, 0.0, 0.0], [0.0, 11.187, 0.0], [0.0, 0.0, 11.527]], "fractional_positions": {"Ga": "0.0053 0.0215 0.9707; 0.1670 0.2520 0.9477; 0.9938 0.1556 0.2371; 0.9899 0.9984 0.4770; 0.1577 0.2529 0.4859; 0.9925 0.1695 0.6862; 0.1609 0.4208 0.7124; 0.9961 0.6778 0.2007; 0.1561 0.9239 0.2573; 0.9831 0.4979 0.4722; 0.0055 0.6671 0.7724; 0.1671 0.9184 0.7131; 0.3253 0.1631 0.2089; 0.4906 0.3988 0.2173; 0.5117 0.2444 0.4689; 0.3348 0.5009 0.9752; 0.4939 0.7383 0.9860; 0.4979 0.9286 0.2280; 0.5132 0.7539 0.4476; 0.5172 0.9123 0.6773; 0.8348 0.2495 0.9713; 0.6597 0.1618 0.1656; 0.6805 0.0002 0.4651; 0.8283 0.2455 0.4444; 0.6801 0.1650 0.7337; 0.8457 0.4188 0.7216; 0.6582 0.5012 0.9815; 0.8279 0.9267 0.1972; 0.6684 0.4953 0.4384; 0.8295 0.7455 0.4774; 0.6884 0.6705 0.7136; 0.8465 0.9197 0.7371", "In": "0.1562 0.4087 0.2410; 0.0060 0.4886 0.9819; 0.1658 0.7672 0.0079; 0.1520 0.7432 0.4723; 0.3308 0.9938 0.9578; 0.4962 0.2635 0.9361; 0.3363 0.0037 0.4687; 0.3341 0.1652 0.7006; 0.5186 0.4244 0.6943; 0.3330 0.6631 0.2447; 0.3359 0.4914 0.4726; 0.3436 0.6774 0.7217; 0.6556 0.9930 0.9382; 0.8282 0.4094 0.2071; 0.8267 0.7560 0.9674; 0.6688 0.6686 0.2244", "N": "0.9808 0.9962 0.2580; 0.1611 0.2268 0.2555; 0.9881 0.1658 0.4889; 0.1422 0.4149 0.4480; 0.0067 0.0025 0.6924; 0.1520 0.2610 0.6812; 0.0005 0.1807 0.9371; 0.1918 0.4010 0.0086; 0.9977 0.5170 0.1896; 0.1548 0.7593 0.2253; 0.9786 0.6534 0.5244; 0.1513 0.9217 0.4359; 0.0061 0.4963 0.7680; 0.1635 0.7620 0.7570; 0.0076 0.6660 0.9521; 0.1523 0.9470 0.0373; 0.3327 0.0044 0.2487; 0.4863 0.2427 0.1691; 0.3375 0.1866 0.4991; 0.5236 0.4051 0.4963; 0.3375 0.9800 0.6800; 0.5194 0.2460 0.7372; 0.3195 0.1667 0.9129; 0.4983 0.4460 0.9169; 0.3448 0.4825 0.2686; 0.5009 0.7723 0.2608; 0.3435 0.6752 0.4511; 0.5222 0.9160 0.4915; 0.3211 0.4992 0.6819; 0.5288 0.7457 0.6756; 0.3354 0.6577 0.0175; 0.4878 0.8833 0.9167; 0.6572 0.9955 0.1741; 0.8337 0.2280 0.1944; 0.6665 0.1590 0.4230; 0.8330 0.4089 0.4318; 0.6737 0.0002 0.7316; 0.8357 0.2552 0.7239; 0.6700 0.1703 0.9788; 0.8126 0.4110 0.9992; 0.6437 0.4865 0.2440; 0.8412 0.7653 0.1853; 0.6769 0.6630 0.4286; 0.8314 0.9083 0.5002; 0.7032 0.5133 0.6786; 0.8387 0.7541 0.7624; 0.6545 0.6606 0.0115; 0.8549 0.9345 0.9370"}}, "run_times": ["one route's r²SCAN+rVV10 relaxations and elastic bands in our DFT code, with starts and steps from PET-MAD (96 atoms): 1,810 s on 8 vCPUs (Intel Xeon).", "a search for paths with PET-MAD, and its r²SCAN+rVV10 saddles in our DFT code, 2 runs (96 atoms): 2,489 to 4,780 s each on 16 vCPUs (Intel Xeon).", "r²SCAN+rVV10 single points in our DFT code, with a search for lower electronic states and Bader charges (96 atoms): 378 s on 8 vCPUs (Intel Xeon).", "the phases, bands and saddle relaxed again in r²SCAN, in our DFT code, with steps from PET-MAD (96 atoms): 731 s on 8 vCPUs (Intel Xeon).", "r²SCAN single points in our DFT code, with a search for lower electronic states (96 atoms): 250 s on 8 vCPUs (Intel Xeon).", "the phases, bands and saddle relaxed again in PBEsol, in our DFT code, with steps from PET-MAD (96 atoms): 609 s on 8 vCPUs (Intel Xeon).", "PBEsol single points in our DFT code, with a search for lower electronic states (96 atoms): 173 s on 8 vCPUs (Intel Xeon).", "the phases, bands and saddle relaxed again in LDA, in our DFT code, with steps from PET-MAD (96 atoms): 704 s on 8 vCPUs (Intel Xeon).", "LDA single points in our DFT code, with a search for lower electronic states (96 atoms): 82 s on 8 vCPUs (Intel Xeon).", "HSE06 single points in our DFT code, with a search for lower electronic states (96 atoms): 2,843 s on 16 vCPUs (AMD EPYC).", "r²SCAN+rVV10 single points in our DFT code, with a search for lower electronic states and Berry phases (96 atoms): 251 s on 8 vCPUs (Intel Xeon).", "r²SCAN single points in our DFT code, with a search for lower electronic states and Berry phases (96 atoms): 376 s on 8 vCPUs (Intel Xeon).", "PBEsol single points in our DFT code, with a search for lower electronic states and Berry phases (96 atoms): 155 s on 8 vCPUs (AMD EPYC).", "LDA single points in our DFT code, with a search for lower electronic states and Berry phases (96 atoms): 147 s on 8 vCPUs (AMD EPYC)."]}